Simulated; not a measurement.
{"material": "amorphous Zr₀.₇Y₀.₃O₁.₈₅ on Si", "family": "amorphous insulators on silicon, germanium and other cubic channels", "design": {"channel": "Si", "host": "Zr", "guest": "Y", "share": 0.3, "nitrogen": 0}, "what": "one periodic stack of amorphous Zr₀.₇Y₀.₃O₁.₈₅ and Si(001), with two interfaces", "formula": "Y12Zr28O90Si88", "method": "A stack is periodic, with two abrupt interfaces on Si(001), and has no native oxide, interlayer, hydrogen or fixed charge. The insulator has just enough extra anions to take the electrons of the faces' cut bonds. The insulator was melted and quenched between the faces by the learned potential PET-MAD, with every mass set to 25 u, under restraints that keep the channel whole, its back bonds free of anions, the anions apart and the film unpolarised. Then r²SCAN relaxed it for up to about eight steps at one k-point, with the channel's inner planes held, and lined up the two sides by the potentials at their atoms. The insulator's edges are medians over 6 cells of the glass alone, which PET-MAD quenched and r²SCAN relaxed. They are from PBE0 with 1/ε∞ of exact exchange, in one snapshot of PET-MAD's zero-point and 300 K vibrations. The channel's edges are HSE06's at r²SCAN's lattice, with the valence edge raised as spin–orbit coupling raises r²SCAN's. The code is our DFT code, but for the channel's lattice and spin–orbit shift and the glass's ε∞, which are VASP's.", "check_against_measurements": {"summary": "This method failed its check, against internal photoemission from one group on 12 channels and photoemission from seven groups on silicon. Between channels, a change in the insulator's conduction edge over the channel's valence edge was 0.68 eV off (root mean square), where 0.5 was allowed and predicting no change gives 0.70. A change of insulator was 0.69 eV off for electrons, against 0.64, and 0.87 for holes, against 0.92. Without silica, both were about twice as far off as predicting no change. Against internal photoemission, the conduction edges of insulators other than silica lay 0.5 eV too low on silicon, on average, and 0.5 eV too high on germanium. Barriers for holes were 0.7 eV too high on average, and Al₂O₃'s and HfO₂'s on silicon 0.9 to 2.3 eV too high. Nine of the alloy channels weren't compared, SiGe among them. The channel's gap, which the barrier for electrons subtracts, is unchecked, as are the density, the permittivity and the bonds.", "properties": {}}, "caveats": ["The potential feels no long-range field, and it sets where the ions near the interface end up, and so the interface's dipole. Melting eight pairs again in r²SCAN moved their mean barriers by up to 0.7 eV, and the standard errors leave that out.", "A stack has a gap if r²SCAN gives it over 0.3 eV at its one k-point. The others are averaged in, and the mean is unsound if they are the majority.", "By our own rule, a cell is partly crystallised if its cations' strongest Bragg peak is over half a perfect crystal's. Glassy ones have 0.15 to 0.4 of it, and some lie between.", "The hybrid's gaps of these glasses can miss those of real films by about 2 eV either way. Silica's is 9.9 eV against a measured 8.9 (Afanas'ev and Stesmans, 2000)."], "why_null": "On silicon, melts by this potential put the conduction edges of Al₂O₃, AlN and ZrO₂ 0.9 to 1.7 eV below those from internal photoemission, so such melts' barriers are left null where the cations are mostly Al or mostly Zr.", "against_photoemission": "This very pair wasn't compared. In the check's ZrO₂ on Si, the insulator's conduction edge over the channel's valence edge is 0.57 eV below the median of 3 series of measurements (whose values span 1.0 eV), and the barrier for holes is 0.30 eV above the median of 3 series of measurements (whose values span 0.6 eV). This design may miss by another amount.", "this_stack": {"electron_barrier_ev": null, "hole_barrier_ev": null, "r2scan_gap_at_one_k_point_ev": 1.215}, "mean_of_all_stacks": {"electron_barrier_ev": null, "hole_barrier_ev": null, "percent_with_a_gap": 90.0}, "partly_crystallised": false, "strongest_bragg_peak_of_the_cations": 0.244, "mean_atom_of_the_channel_faces": {"bonds_to_insulator_anions": 2.0, "bonds_to_insulator_cations": 0.0, "bonds_along_the_face": 0.0, "share_with_under_four_bonds": 0.0}, "largest_force_left_ev_angstrom": 0.017, "quench_ps": 14.1, "structure_from_learned_potential": {"lattice_angstrom": [[10.88, 0.0, 0.0], [0.0, 10.88, 0.0], [0.0, 0.0, 31.799]], "sites_fractional": [["Si", 0.9933, 0.973, 0.433], ["Si", 0.2875, 0.2781, 0.4329], ["Si", 0.9794, 0.4728, 0.4266], ["Si", 0.2827, 0.7656, 0.426], ["Si", 0.4769, 0.984, 0.4313], ["Si", 0.779, 0.2648, 0.4237], ["Si", 0.4934, 0.4937, 0.4265], ["Si", 0.7759, 0.7658, 0.4248], ["Si", 0.1344, 0.3723, 0.388], ["Si", 0.3791, 0.1296, 0.3872], ["Si", 0.1319, 0.8725, 0.3869], ["Si", 0.3841, 0.6269, 0.3823], ["Si", 0.6303, 0.3748, 0.385], ["Si", 0.8915, 0.1202, 0.3862], ["Si", 0.6259, 0.8798, 0.388], ["Si", 0.8796, 0.6208, 0.3838], ["Si", 0.008, 0.2504, 0.3431], ["Si", 0.251, 0.0041, 0.3437], ["Si", 0.0046, 0.751, 0.3426], ["Si", 0.2505, 0.5013, 0.3428], ["Si", 0.5025, 0.2505, 0.3426], ["Si", 0.7533, 0.003, 0.3439], ["Si", 0.5071, 0.7553, 0.3419], ["Si", 0.7497, 0.5014, 0.3416], ["Si", 0.125, 0.125, 0.2994], ["Si", 0.375, 0.375, 0.2994], ["Si", 0.125, 0.625, 0.2994], ["Si", 0.375, 0.875, 0.2994], ["Si", 0.625, 0.125, 0.2994], ["Si", 0.875, 0.375, 0.2994], ["Si", 0.625, 0.625, 0.2994], ["Si", 0.875, 0.875, 0.2994], ["Si", 0.0, 0.0, 0.2566], ["Si", 0.25, 0.25, 0.2566], ["Si", 0.0, 0.5, 0.2566], ["Si", 0.25, 0.75, 0.2566], ["Si", 0.5, 0.0, 0.2566], ["Si", 0.75, 0.25, 0.2566], ["Si", 0.5, 0.5, 0.2566], ["Si", 0.75, 0.75, 0.2566], ["Si", 0.125, 0.375, 0.2138], ["Si", 0.375, 0.125, 0.2138], ["Si", 0.125, 0.875, 0.2138], ["Si", 0.375, 0.625, 0.2138], ["Si", 0.625, 0.375, 0.2138], ["Si", 0.875, 0.125, 0.2138], ["Si", 0.625, 0.875, 0.2138], ["Si", 0.875, 0.625, 0.2138], ["Si", 0.0, 0.25, 0.1711], ["Si", 0.25, 0.0, 0.1711], ["Si", 0.0, 0.75, 0.1711], ["Si", 0.25, 0.5, 0.1711], ["Si", 0.5, 0.25, 0.1711], ["Si", 0.75, 0.0, 0.1711], ["Si", 0.5, 0.75, 0.1711], ["Si", 0.75, 0.5, 0.1711], ["Si", 0.125, 0.125, 0.1283], ["Si", 0.375, 0.375, 0.1283], ["Si", 0.125, 0.625, 0.1283], ["Si", 0.375, 0.875, 0.1283], ["Si", 0.625, 0.125, 0.1283], ["Si", 0.875, 0.375, 0.1283], ["Si", 0.625, 0.625, 0.1283], ["Si", 0.875, 0.875, 0.1283], ["Si", 0.9942, 0.0062, 0.0869], ["Si", 0.2493, 0.2522, 0.0876], ["Si", 0.9957, 0.5059, 0.0843], ["Si", 0.2494, 0.7499, 0.0841], ["Si", 0.4995, 0.999, 0.085], ["Si", 0.7448, 0.2559, 0.0835], ["Si", 0.502, 0.4995, 0.0825], ["Si", 0.7505, 0.7473, 0.0842], ["Si", 0.1234, 0.3766, 0.0458], ["Si", 0.3747, 0.1303, 0.0449], ["Si", 0.1235, 0.8865, 0.0457], ["Si", 0.3685, 0.6202, 0.0392], ["Si", 0.6377, 0.3865, 0.0354], ["Si", 0.8676, 0.1273, 0.0423], ["Si", 0.6164, 0.8659, 0.0419], ["Si", 0.8766, 0.6292, 0.0374], ["Si", 0.0109, 0.2436, 0.0036], ["Si", 0.2214, 0.0373, 0.0037], ["Si", 0.9923, 0.7797, 0.0005], ["Si", 0.2597, 0.4684, 0.9976], ["Si", 0.4849, 0.268, 0.0026], ["Si", 0.7634, 0.9736, 0.0036], ["Si", 0.5089, 0.7252, 0.9959], ["Si", 0.7414, 0.5405, 0.9845], ["O", 0.9138, 0.8701, 0.5939], ["Zr", 0.5882, 0.2094, 0.7602], ["O", 0.2499, 0.486, 0.5429], ["O", 0.244, 0.9506, 0.8744], ["Zr", 0.1823, 0.5993, 0.8504], ["O", 0.309, 0.8091, 0.7188], ["O", 0.0125, 0.0215, 0.83], ["O", 0.9136, 0.1398, 0.6686], ["O", 0.0272, 0.979, 0.4818], ["O", 0.7357, 0.218, 0.5621], ["O", 0.7922, 0.9129, 0.7826], ["Zr", 0.5987, 0.1017, 0.9102], ["O", 0.5402, 0.0525, 0.796], ["Zr", 0.9468, 0.8342, 0.813], ["Zr", 0.2008, 0.0472, 0.615], ["O", 0.9762, 0.3168, 0.961], ["Zr", 0.8395, 0.9016, 0.9145], ["Zr", 0.5794, 0.2459, 0.5929], ["O", 0.5019, 0.463, 0.8835], ["O", 0.4945, 0.9561, 0.8912], ["O", 0.672, 0.1429, 0.6389], ["Y", 0.3699, 0.343, 0.914], ["Zr", 0.5346, 0.5375, 0.6224], ["Zr", 0.6543, 0.1141, 0.5136], ["O", 0.7427, 0.003, 0.8753], ["O", 0.0449, 0.8824, 0.7554], ["O", 0.1384, 0.6347, 0.7102], ["O", 0.8925, 0.5797, 0.7289], ["O", 0.9809, 0.1421, 0.7504], ["O", 0.3771, 0.8742, 0.4407], ["O", 0.0292, 0.5232, 0.4716], ["O", 0.5227, 0.0704, 0.5678], ["O", 0.0441, 0.0896, 0.5935], ["O", 0.4397, 0.769, 0.953], ["Zr", 0.0703, 0.3747, 0.9099], ["Y", 0.8947, 0.8473, 0.5168], ["O", 0.4767, 0.8306, 0.8225], ["O", 0.2582, 0.2252, 0.4786], ["O", 0.3869, 0.3941, 0.445], ["O", 0.7581, 0.7199, 0.5593], ["O", 0.9165, 0.3686, 0.6893], ["Zr", 0.4612, 0.8848, 0.5855], ["O", 0.1921, 0.088, 0.6821], ["O", 0.9238, 0.6649, 0.6427], ["O", 0.6847, 0.3703, 0.7325], ["O", 0.6637, 0.6364, 0.6499], ["Zr", 0.3976, 0.0185, 0.8387], ["O", 0.7057, 0.244, 0.8892], ["O", 0.7316, 0.4917, 0.8359], ["O", 0.4836, 0.3326, 0.796], ["Zr", 0.6055, 0.3528, 0.8489], ["O", 0.0537, 0.7211, 0.541], ["O", 0.381, 0.5151, 0.6561], ["Zr", 0.8319, 0.6104, 0.8761], ["Y", 0.8794, 0.9914, 0.7223], ["O", 0.5384, 0.5549, 0.4712], ["Y", 0.2427, 0.8179, 0.9308], ["O", 0.506, 0.0422, 0.4773], ["O", 0.2891, 0.9863, 0.7743], ["O", 0.4685, 0.1922, 0.8712], ["O", 0.0061, 0.2498, 0.8693], ["O", 0.1841, 0.2477, 0.7528], ["O", 0.5662, 0.5479, 0.5567], ["Zr", 0.7553, 0.2824, 0.6816], ["O", 0.5136, 0.211, 0.956], ["O", 0.4471, 0.3811, 0.5918], ["O", 0.6206, 0.6321, 0.9814], ["Zr", 0.1327, 0.0824, 0.7836], ["O", 0.1735, 0.8503, 0.633], ["O", 0.7089, 0.0115, 0.9573], ["O", 0.7533, 0.7231, 0.4735], ["Zr", 0.0622, 0.231, 0.698], ["Zr", 0.0074, 0.5354, 0.6806], ["Y", 0.2853, 0.3545, 0.7989], ["Zr", 0.6044, 0.8655, 0.7783], ["O", 0.2632, 0.9937, 0.9581], ["O", 0.4377, 0.7151, 0.6114], ["O", 0.0707, 0.7515, 0.9589], ["O", 0.3791, 0.3727, 0.9876], ["O", 0.1172, 0.7523, 0.8184], ["O", 0.9333, 0.7873, 0.8764], ["O", 0.2761, 0.2028, 0.5905], ["Zr", 0.1861, 0.7393, 0.7576], ["O", 0.7102, 0.1164, 0.7188], ["O", 0.2402, 0.564, 0.7907], ["O", 0.4173, 0.9701, 0.6499], ["O", 0.1115, 0.1354, 0.9953], ["O", 0.723, 0.1961, 0.4638], ["O", 0.5165, 0.2579, 0.525], ["Zr", 0.7625, 0.7641, 0.6241], ["O", 0.2959, 0.9601, 0.5664], ["O", 0.8748, 0.3721, 0.4391], ["O", 0.6432, 0.6843, 0.7653], ["O", 0.8696, 0.8699, 0.9843], ["Y", 0.2961, 0.6971, 0.6606], ["O", 0.8788, 0.8711, 0.4367], ["Zr", 0.0525, 0.7473, 0.6049], ["O", 0.7996, 0.5295, 0.9377], ["Y", 0.8451, 0.1528, 0.8453], ["O", 0.8652, 0.6647, 0.811], ["O", 0.5139, 0.8154, 0.5296], ["O", 0.6319, 0.8993, 0.6144], ["Y", 0.4376, 0.4336, 0.5209], ["O", 0.5335, 0.9079, 0.7231], ["O", 0.1447, 0.5906, 0.6239], ["Y", 0.2551, 0.4054, 0.6137], ["Zr", 0.6088, 0.9938, 0.6714], ["O", 0.0154, 0.5388, 0.8793], ["O", 0.7152, 0.2419, 0.8058], ["O", 0.2096, 0.4773, 0.9494], ["Y", 0.8509, 0.0687, 0.5991], ["O", 0.2459, 0.6927, 0.469], ["O", 0.7783, 0.9942, 0.533], ["O", 0.1986, 0.2345, 0.9186], ["O", 0.9769, 0.0189, 0.9151], ["Y", 0.51, 0.7436, 0.885], ["Zr", 0.6234, 0.6815, 0.5188], ["Zr", 0.76, 0.5532, 0.7689], ["O", 0.2295, 0.4182, 0.863], ["O", 0.1359, 0.3798, 0.6698], ["Y", 0.3502, 0.1218, 0.5288], ["O", 0.4658, 0.1437, 0.7136], ["Zr", 0.1266, 0.0916, 0.8873], ["Zr", 0.3499, 0.0032, 0.711], ["O", 0.2385, 0.1575, 0.8312], ["Zr", 0.149, 0.5985, 0.5088], ["O", 0.3072, 0.6849, 0.8831], ["O", 0.7095, 0.7401, 0.8949], ["O", 0.7738, 0.8967, 0.6745], ["O", 0.6537, 0.377, 0.6368]]}, "structure_after_r2scan": {"lattice_angstrom": [[10.88, 0.0, 0.0], [0.0, 10.88, 0.0], [0.0, 0.0, 31.799]], "sites_fractional": [["Si", 0.9901, 0.9704, 0.4328], ["Si", 0.2833, 0.2739, 0.432], ["Si", 0.9746, 0.4729, 0.4263], ["Si", 0.2788, 0.7634, 0.4252], ["Si", 0.4736, 0.9805, 0.4295], ["Si", 0.7758, 0.2642, 0.4242], ["Si", 0.4899, 0.4895, 0.4256], ["Si", 0.7719, 0.7644, 0.4243], ["Si", 0.1305, 0.3717, 0.3886], ["Si", 0.377, 0.1281, 0.3865], ["Si", 0.1282, 0.871, 0.3868], ["Si", 0.3819, 0.6251, 0.3823], ["Si", 0.6283, 0.3727, 0.385], ["Si", 0.8886, 0.1196, 0.3871], ["Si", 0.6236, 0.8777, 0.3874], ["Si", 0.8763, 0.62, 0.3835], ["Si", 0.0057, 0.2491, 0.3431], ["Si", 0.2493, 0.0019, 0.3433], ["Si", 0.0024, 0.7497, 0.3423], ["Si", 0.2486, 0.4992, 0.3427], ["Si", 0.5012, 0.2494, 0.3422], ["Si", 0.7525, 0.0022, 0.3438], ["Si", 0.505, 0.7534, 0.3415], ["Si", 0.7479, 0.4995, 0.3413], ["Si", 0.125, 0.125, 0.2994], ["Si", 0.375, 0.375, 0.2994], ["Si", 0.125, 0.625, 0.2994], ["Si", 0.375, 0.875, 0.2994], ["Si", 0.625, 0.125, 0.2994], ["Si", 0.875, 0.375, 0.2994], ["Si", 0.625, 0.625, 0.2994], ["Si", 0.875, 0.875, 0.2994], ["Si", 0.0, 0.0, 0.2566], ["Si", 0.25, 0.25, 0.2566], ["Si", 0.0, 0.5, 0.2566], ["Si", 0.25, 0.75, 0.2566], ["Si", 0.5, 0.0, 0.2566], ["Si", 0.75, 0.25, 0.2566], ["Si", 0.5, 0.5, 0.2566], ["Si", 0.75, 0.75, 0.2566], ["Si", 0.125, 0.375, 0.2138], ["Si", 0.375, 0.125, 0.2138], ["Si", 0.125, 0.875, 0.2138], ["Si", 0.375, 0.625, 0.2138], ["Si", 0.625, 0.375, 0.2138], ["Si", 0.875, 0.125, 0.2138], ["Si", 0.625, 0.875, 0.2138], ["Si", 0.875, 0.625, 0.2138], ["Si", 0.0, 0.25, 0.1711], ["Si", 0.25, 0.0, 0.1711], ["Si", 0.0, 0.75, 0.1711], ["Si", 0.25, 0.5, 0.1711], ["Si", 0.5, 0.25, 0.1711], ["Si", 0.75, 0.0, 0.1711], ["Si", 0.5, 0.75, 0.1711], ["Si", 0.75, 0.5, 0.1711], ["Si", 0.125, 0.125, 0.1283], ["Si", 0.375, 0.375, 0.1283], ["Si", 0.125, 0.625, 0.1283], ["Si", 0.375, 0.875, 0.1283], ["Si", 0.625, 0.125, 0.1283], ["Si", 0.875, 0.375, 0.1283], ["Si", 0.625, 0.625, 0.1283], ["Si", 0.875, 0.875, 0.1283], ["Si", 0.9949, 0.0054, 0.0869], ["Si", 0.2495, 0.2514, 0.0875], ["Si", 0.9952, 0.5055, 0.0848], ["Si", 0.2486, 0.7499, 0.0845], ["Si", 0.4985, 0.9994, 0.0854], ["Si", 0.7444, 0.2557, 0.0839], ["Si", 0.5008, 0.4993, 0.0828], ["Si", 0.7493, 0.7475, 0.0846], ["Si", 0.121, 0.3751, 0.0463], ["Si", 0.3731, 0.1275, 0.0444], ["Si", 0.1235, 0.8849, 0.0453], ["Si", 0.3643, 0.6181, 0.0396], ["Si", 0.6351, 0.3853, 0.0357], ["Si", 0.8656, 0.1255, 0.0429], ["Si", 0.613, 0.8651, 0.0426], ["Si", 0.874, 0.6273, 0.0382], ["Si", 0.0082, 0.2415, 0.0047], ["Si", 0.2186, 0.0369, 0.0031], ["Si", 0.9886, 0.7773, 0.002], ["Si", 0.257, 0.4648, 0.9981], ["Si", 0.4828, 0.2667, 0.0031], ["Si", 0.7603, 0.9719, 0.0049], ["Si", 0.5047, 0.7245, 0.9974], ["Si", 0.7356, 0.5398, 0.9868], ["O", 0.9027, 0.8636, 0.5966], ["Zr", 0.5753, 0.2008, 0.7586], ["O", 0.2421, 0.4788, 0.5412], ["O", 0.2419, 0.9472, 0.8747], ["Zr", 0.1745, 0.596, 0.8525], ["O", 0.2901, 0.7968, 0.7195], ["O", 0.0085, 0.0152, 0.8303], ["O", 0.9011, 0.1223, 0.6685], ["O", 0.0243, 0.974, 0.4818], ["O", 0.7216, 0.209, 0.5631], ["O", 0.7827, 0.909, 0.7848], ["Zr", 0.5992, 0.0998, 0.9114], ["O", 0.5322, 0.0455, 0.7967], ["Zr", 0.9403, 0.8318, 0.8145], ["Zr", 0.1965, 0.0357, 0.6152], ["O", 0.9704, 0.3138, 0.962], ["Zr", 0.8374, 0.8956, 0.9164], ["Zr", 0.5608, 0.2298, 0.5923], ["O", 0.4955, 0.4544, 0.8826], ["O", 0.494, 0.9556, 0.8921], ["O", 0.658, 0.126, 0.6383], ["Y", 0.3647, 0.338, 0.9144], ["Zr", 0.5226, 0.523, 0.6212], ["Zr", 0.6488, 0.1077, 0.5129], ["O", 0.7453, 0.0004, 0.8768], ["O", 0.0248, 0.8572, 0.7546], ["O", 0.1287, 0.6131, 0.7098], ["O", 0.8864, 0.5581, 0.7307], ["O", 0.9713, 0.1277, 0.7503], ["O", 0.3707, 0.8744, 0.4396], ["O", 0.0228, 0.5286, 0.471], ["O", 0.5142, 0.0531, 0.5657], ["O", 0.0394, 0.0849, 0.595], ["O", 0.433, 0.7701, 0.9549], ["Zr", 0.0639, 0.3689, 0.9109], ["Y", 0.8898, 0.8419, 0.5157], ["O", 0.469, 0.8282, 0.8242], ["O", 0.2572, 0.2211, 0.4783], ["O", 0.3827, 0.39, 0.4436], ["O", 0.7539, 0.7114, 0.5591], ["O", 0.9016, 0.3524, 0.6878], ["Zr", 0.4509, 0.8701, 0.585], ["O", 0.1803, 0.0769, 0.6825], ["O", 0.913, 0.653, 0.6433], ["O", 0.6598, 0.3473, 0.728], ["O", 0.6541, 0.6207, 0.6479], ["Zr", 0.3936, 0.0165, 0.8404], ["O", 0.7027, 0.2393, 0.8874], ["O", 0.7259, 0.485, 0.8372], ["O", 0.4719, 0.3231, 0.7957], ["Zr", 0.5963, 0.3434, 0.8478], ["O", 0.0472, 0.7179, 0.5413], ["O", 0.3683, 0.5002, 0.6553], ["Zr", 0.8241, 0.6047, 0.8785], ["Y", 0.8684, 0.9754, 0.7223], ["O", 0.535, 0.5458, 0.4711], ["Y", 0.2338, 0.8152, 0.9327], ["O", 0.5036, 0.0352, 0.4762], ["O", 0.2773, 0.9849, 0.7737], ["O", 0.4653, 0.1879, 0.8719], ["O", 0.9982, 0.2413, 0.8706], ["O", 0.1673, 0.249, 0.7535], ["O", 0.5586, 0.5366, 0.5561], ["Zr", 0.7395, 0.2655, 0.6798], ["O", 0.5132, 0.2102, 0.9564], ["O", 0.434, 0.3716, 0.5898], ["O", 0.6154, 0.632, 0.9815], ["Zr", 0.1276, 0.0852, 0.7844], ["O", 0.1626, 0.8392, 0.6338], ["O", 0.7071, 0.009, 0.9581], ["O", 0.7465, 0.7222, 0.4731], ["Zr", 0.0472, 0.2178, 0.6969], ["Zr", 0.9947, 0.5199, 0.68], ["Y", 0.2752, 0.354, 0.7991], ["Zr", 0.5945, 0.8612, 0.7795], ["O", 0.256, 0.9958, 0.9564], ["O", 0.4233, 0.7008, 0.6111], ["O", 0.0619, 0.7456, 0.9593], ["O", 0.3767, 0.3704, 0.9877], ["O", 0.1088, 0.7457, 0.8197], ["O", 0.9261, 0.7787, 0.8777], ["O", 0.2777, 0.1872, 0.5904], ["Zr", 0.1674, 0.7224, 0.7574], ["O", 0.6979, 0.0995, 0.7186], ["O", 0.2281, 0.5579, 0.7921], ["O", 0.4031, 0.9555, 0.6496], ["O", 0.1092, 0.1352, 0.9952], ["O", 0.7193, 0.1966, 0.4649], ["O", 0.5062, 0.2448, 0.5253], ["Zr", 0.752, 0.7526, 0.6245], ["O", 0.2855, 0.9458, 0.5659], ["O", 0.8705, 0.3724, 0.44], ["O", 0.6362, 0.6805, 0.7674], ["O", 0.8661, 0.8679, 0.986], ["Y", 0.2839, 0.6819, 0.661], ["O", 0.8747, 0.8693, 0.4368], ["Zr", 0.0412, 0.7381, 0.6053], ["O", 0.794, 0.5277, 0.9396], ["Y", 0.8383, 0.1479, 0.8427], ["O", 0.8586, 0.6609, 0.8123], ["O", 0.5049, 0.7994, 0.5298], ["O", 0.618, 0.8833, 0.6154], ["Y", 0.4289, 0.4223, 0.5195], ["O", 0.5177, 0.8945, 0.7242], ["O", 0.1339, 0.5801, 0.6229], ["Y", 0.2431, 0.3948, 0.612], ["Zr", 0.5958, 0.9789, 0.6722], ["O", 0.0077, 0.532, 0.8802], ["O", 0.7065, 0.2375, 0.8036], ["O", 0.2047, 0.4725, 0.9499], ["Y", 0.8447, 0.062, 0.5984], ["O", 0.2426, 0.6909, 0.4686], ["O", 0.7758, 0.9896, 0.5326], ["O", 0.1932, 0.2308, 0.9191], ["O", 0.9831, 0.0027, 0.9174], ["Y", 0.5029, 0.7455, 0.8872], ["Zr", 0.6198, 0.6698, 0.5186], ["Zr", 0.7573, 0.5542, 0.7733], ["O", 0.2224, 0.4145, 0.8639], ["O", 0.1204, 0.3641, 0.6666], ["Y", 0.3425, 0.105, 0.5266], ["O", 0.4549, 0.1273, 0.7128], ["Zr", 0.1228, 0.0861, 0.8885], ["Zr", 0.3363, 0.9882, 0.7109], ["O", 0.2333, 0.1569, 0.8319], ["Zr", 0.1448, 0.5977, 0.5085], ["O", 0.2995, 0.6832, 0.8849], ["O", 0.7024, 0.7363, 0.8961], ["O", 0.7562, 0.8766, 0.6772], ["O", 0.6361, 0.3605, 0.6355]]}, "definitions": "The barrier for holes is the channel's valence edge less the insulator's, and that for electrons is the insulator's conduction edge less the channel's. By our own rule, the glass's valence edge passes over one filled level for every 20 anions, which in oxides usually puts it 0.2 to 0.7 eV under the highest, and with nitrogen can put it further. Its conduction edge passes over up to as many empty levels that are spread over fewer than ten atoms.", "run_times": ["r²SCAN and HSE06 on the channel's crystal in our DFT code (8 atoms): 26 s on 16 vCPUs (Intel Xeon).", "melt, quench and vibrations of the glass with PET-MAD, 6 runs (97 atoms): 1,928 to 1,986 s each on 4 vCPUs (AMD EPYC).", "r²SCAN relaxation of the glass in our DFT code, 6 runs (97 atoms): 87 to 364 s each on 16 vCPUs (AMD EPYC, Intel Xeon).", "levels of the glass in our DFT code, once with HSE06 and twice with dielectric-dependent PBE0, 6 runs (97 atoms): 186 to 723 s each on 16 vCPUs (AMD EPYC, Intel Xeon).", "melt and quench of the insulator on the channel with PET-MAD, 10 runs (218 atoms): 582 to 1,185 s each on 16 vCPUs (AMD EPYC, Intel Xeon).", "r²SCAN relaxation of the stack in our DFT code, 10 runs (218 atoms): 94 to 195 s each on 16 vCPUs (AMD EPYC, Intel Xeon)."]}